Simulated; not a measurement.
{"formula": "Rh3IrGa4", "space_group": "P4/mmm", "property": "optical response and colour of a metal", "method": {"name": "r²SCAN", "program": "dft", "known_error": "In our tests on 21 metals, its reflectance near 633 nm missed the measured one by 4 percentage points in the median, but by 19 to 28 in copper, TiN and AuAl₂, and in an earlier test by 38 in VN."}, "notes": ["The spectrum is that of independent particles, without local fields or spin–orbit coupling. The free electrons' damping isn't calculated, but taken as 0.1 eV. The transitions between bands are smeared by 0.1 eV, and their lifetimes, which would smooth peaks and dips, are left out.", "A reflectance is a flat surface's at normal incidence, and the colour is that of its mirror reflection in daylight. They and ε are means over polarisations. The film is free-standing and has that mean ε, and the sunlight is AM1.5G. The sphere is far smaller than the wavelength, and a value for a range is a mean over photon energy. The dip is the lowest clear local minimum from 390 to 750 nm, and its place is only rough.", "The lowest plasmon is taken as the first energy at which ε₁ rises through zero with an ε₂ under 2, or under 5 if that zero is sharp. The strongest peak of energy loss can lie far higher. Over 8 eV ε₁ often grazes zero, so the plasmon can be many eV wide, and another zero could have counted. Its energy hasn't been tested against measurement."], "structure": {"cell": {"a": 4.261, "c": 5.999}, "sites": [["Rh", "1a", 0, 0, 0], ["Rh", "1b", 0, 0, 0.5], ["Rh", "1c", 0.5, 0.5, 0], ["Ir", "1d", 0.5, 0.5, 0.5], ["Ga", "4i", 0, 0.5, 0.2483]], "relaxed_in": "r²SCAN", "starting_structure": "a calculated one from the Alexandria database"}, "values": {"unscreened_plasma_energy_of_free_electrons_eV": 5.06, "polarisation_of_plasmon_and_onset": "none, as they are those of the mean ε", "lowest_plasmon_eV": 19.61, "interband_onset_eV": null, "reflectance_percent": {"450 nm": 48, "550 nm": 47, "633 nm": 45, "650 nm": 45}, "permittivity_at_633_nm": {"ε1": 5.4, "ε2": 16}, "dip_in_reflectance": {"wavelength_nm": 670, "reflectance_percent": 44}, "interband_ε2": {"0.5 eV": 15, "0.75 eV": 20, "1 eV": 22, "1.25 eV": 21, "1.5 eV": 16, "2 eV": 15, "3 eV": 12, "5 eV": 5.0}, "colour_CIELAB": {"L*": 74, "a*": -2, "b*": -1, "C*": 2}, "sunlight_absorbed_by_an_opaque_piece_percent": 47, "daylight_through_a_10_nm_film_percent": 27, "width_of_hyperbolic_range_eV": 0.0, "absorption_of_a_small_sphere_in_water_um2_per_um3": {"400 to 700 nm": 15, "700 to 1350 nm": 7.4}, "mean_interband_ε2_from_800_to_2500_nm": 20}, "ground_state": {"method": "r²SCAN", "program": "dft", "energy_above_hull_meV_per_atom": 0, "magnetic_order": "none"}, "notes_on_the_results": {"notes": ["The free electrons' plasma energy is 5.06 eV (5.1 across c and 5.0 along c). The mean ε₁ first rises through zero at 1.56 eV, but with an ε₂ of 16 that is too damped to count as a plasmon. The lowest zero that is sharp, or has little loss, is the plasmon at 19.61 eV.", "Up to 8 eV, the mean ε₂ of the transitions between bands has local peaks of 22 at 1.0 eV, 17 at 2.4 eV and 12 at 7.4 eV. It is already over 1 at 0.3 eV, the lowest energy that is looked at, so no onset is given. A clear window, in which it stays under 1 just above the plasmon, is looked for only where the plasmon lies under 5 eV.", "Between 0.5 and 5 eV, a small sphere of it in water absorbs with its most prominent peak at 4.64 eV, where its cross-section for each volume is 58 μm² per μm³ and ε is 0.26 + 6.2i for the polarisation that absorbs most. The sphere's plasmon needs ε₁ near −3.5 and a small ε₂.", "From 4.40 eV to 4.55 eV, ε₁ is negative for one polarisation and positive for another, and that is the widest of several such stretches. But to count as hyperbolic it has to be larger in size than ε₂ in both, and no such range is 0.05 eV wide. Within that stretch it comes nearest at 4.47 eV, where ε is −0.17 + 7.1i across c and 0.16 + 6.9i along c."]}, "run_times": {"this_property": ["r²SCAN single point with independent-particle optics (8 atoms, 490 k-points, 245-point k-mesh for the optics, 117 bands, k·p interpolation between the k-points): 75 s on 4 vCPUs (AMD EPYC)."]}}